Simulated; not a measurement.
{"subject": "3C-SiC with Ge on 1.56% of the C sites (7.6×10²⁰ cm⁻³)", "series": ["Dopants on 1.56% of the C sites of 3C-SiC (7.6×10²⁰ cm⁻³)", "Ge on C in 3C-SiC"], "host": {"name": "3C-SiC", "space_group": "F-43m", "conventional_vectors_ang": {"a": [4.357, 0.0, 0.0], "b": [0.0, 0.0, 4.357], "c": [0.0, -4.357, 0.0]}, "about": "Its lattice was relaxed beforehand in our DFT code, with r²SCAN.", "conduction_edge_at": "X", "valence_edge_at": "Γ"}, "cell": {"about": "One neutral dopant in a periodic cell with the undoped lattice, so the dopants form an ordered array, all of them substitutional, with no pairs, clusters or compensating defects. It doesn't show whether so much can be dissolved, or how much of it would be active in a real sample. In particular, one neutral dopant can't form a negative DX centre by taking another's electron.", "formula": "Si64C63Ge", "nearest_dopants_apart_ang": 12.3, "vectors_ang": [[0.0, 8.713, 8.713], [8.713, 0.0, 8.713], [8.713, 8.713, 0.0]]}, "structure": {"method": "r²SCAN in VASP 6.6.1 (our patched build), on a k-mesh of 3×3×3, through Γ, with our own optimiser. PBEsol first relaxed 6 starts with no symmetry in a cell of 64 atoms: the dopant on its site, with its neighbours moved out or in, with a bond broken in either of two ways, and shaken. r²SCAN then relaxed the lowest few there, each with the symmetry that it nearly had, and the best once more with no symmetry and a bond stretched. The lowest, and up to three others that might be lower at this concentration, were then relaxed in this cell. A form with less symmetry is taken only if it's lower by about 0.03 eV. In r²SCAN, a dopant whose valence differs from the replaced atom's began with a moment, and unless one is given lost it, or was lower without it. A hybrid's own relaxation, which wasn't run, might trap a carrier that this leaves free.", "site": "C site, beside 4 Si", "point_group": "-43m", "keeps_the_site's_symmetry": true, "dopant's_move_ang": 0.0, "bonds_ang": ["Si 2.156", "Si 2.156", "Si 2.156", "Si 2.156"], "the_replaced_atom's_bonds_ang": ["Si 1.887", "Si 1.887", "Si 1.887", "Si 1.887"], "atoms_near_the_dopant_ang": ["Ge 0.000 0.000 0.000", "Si -1.245 1.245 1.245", "Si -1.245 -1.245 -1.245", "Si 1.245 1.245 -1.245", "Si 1.245 -1.245 1.245", "C 2.230 2.230 0.000", "C -2.230 -2.230 0.000", "C 2.230 0.000 2.230", "C 0.000 -2.230 2.230", "C -2.230 0.000 -2.230", "C 0.000 2.230 -2.230", "C 0.000 2.230 2.230", "C -2.230 0.000 2.230", "C -2.230 2.230 0.000", "C 0.000 -2.230 -2.230", "C 2.230 0.000 -2.230", "C 2.230 -2.230 0.000", "Si 1.090 3.275 1.090", "Si -3.275 -1.090 1.090", "Si 1.090 1.090 3.275", "Si -1.090 -1.090 3.275", "Si -3.275 1.090 -1.090", "Si -1.090 3.275 -1.090", "Si 1.090 -1.090 -3.275", "Si 1.090 -3.275 -1.090", "Si 3.275 -1.090 -1.090", "Si 3.275 1.090 1.090", "Si -1.090 -3.275 1.090", "Si -1.090 1.090 -3.275"]}, "lattice_strain": {"method": "r²SCAN in VASP 6.6.1 (our patched build): the doped cell's stress, less the undoped cell's and corrected for the plane waves' cutoff and the forces left on its atoms, over the host's stiffness. This is the strain that would free the cell, to first order, averaged over the dopant's orientations. It includes the free carriers' own effect. The bands below are at the undoped lattice, and the gap's further change is the undoped host's under this strain, in r²SCAN.", "known_error": "Against measured lattices, for 17 dopants in Si, Ge, diamond, GaAs, GaSb and two oxides, the median error in the strain over the dopants' density was 0.25 Å³, or 9%, with every sign right, which passed our check. In those oxides, Nb's in SrTiO₃ was 1% too large, and Sn's in In₂O₃ 37% too small. It has no layered host.", "mean_linear_strain_percent": 0.428, "linear_strain_over_the_dopants'_density_ang3": 5.66, "gap's_further_change_eV": 0.008}, "bands": {"method": "Each method is a self-consistent run in VASP 6.6.1 (our patched build) on the structure above, with a Gaussian smearing of 0.08 eV and no spin–orbit coupling. Our own script unfolds its orbitals by projecting them on the host's Bloch states. A doped cell's band edge is where most of the weight of the host's edge state has gone, so the dopant's own states may lie in the gap beyond it. Where the dopant splits degenerate states, an edge or valley is the mean of those that fold onto one k-point of the cell. Changes are from the same cell with no dopant, and an edge's own shift is against the mean potential at the cores of the host's atoms beyond the dopant's neighbours. A share on an atom is that of the weight within all the atoms' spheres. Carriers count as free where over half of their orbital (or 35%, if that gives a whole number of them) lies on the host's few states nearest the edge, or nearly all on its nearest dozen, and the edge itself holds some. Two filled orbitals that share one such state evenly count as one. The plane waves reach 430 eV, with the PAW files C_GW, Ge_d_GW and Si_GW. The array folds host states near the conduction edge onto each other, and the dopant's self-consistent potential mixes them. The scattering potential is the root-mean-square matrix element between those that first become nearly level, about 0.00 eV from the edge and 1.44 Å⁻¹ apart, times the cell's volume. Where a second band is nearly level at the same wavevector, the mean includes the element with it too, which may be zero by symmetry. In the Born approximation the rate of scattering between them goes as its square. It isn't a mobility, and says nothing of scattering between other states. It's left out where the dopant mixes them strongly with further levels. Levels are from the doped cell's valence edge, and their ranges are over the k-points that were run. The dopant's own are the states with over a quarter of their weight on it, within the energies that were looked at. For these levels, an edge that isn't well defined is taken as the undoped cell's, aligned by the potential at the cores, or, in a cell with no free carriers or partly filled band, as its lowest empty level, if that is higher.", "known_error": "For 11 isovalent dopants in tetrahedral hosts and In₂O₃, HSE06's change of gap, with the lattice free, always had the measured sign, and a median error of 0.02 eV, or 18% (15 to 34% in the meta-GGAs). It missed our check on the differences between one host's dopants. In our tests on F in ZnO and Al in Si, a cutoff of 620 eV with finer grids moved the meta-GGAs' change of gap, Fermi level and mass by at most 1%. For Al in 54 atoms of Si, a finer k-mesh moved HSE06's by 3%, 1% and under 1%. The array's shape matters. For 147 dopants in two shapes of cell, scaled to one concentration, r²SCAN's change of gap differed by a median of 0.012 eV (28% of it), and for one in ten by over 0.04 eV, or more than its own size.", "HSE06, a screened hybrid": {"k_mesh": "2×2×2, through Γ", "spin": "It was run without spin.", "outcome": "It gives no free carriers.", "undoped_gap_eV": 2.223, "conduction_edge": {"shift_eV": -0.017, "weight_kept_percent": 99, "on_the_dopant_percent": 1.3, "split_between": [{"shift_eV": -0.106, "weight_percent": 33}, {"shift_eV": 0.028, "weight_percent": 66}]}, "valence_edge": {"note": "It isn't well defined, since the dopant spreads its weight over levels that lie well apart.", "split_between": [{"shift_eV": -0.169, "weight_percent": 68}, {"shift_eV": 0.512, "weight_percent": 30}]}, "gap_between_the_cell's_filled_and_empty_bands_at_the_k_points_run_eV": 1.605, "conduction_band_at_the_level_that_one_electron_for_each_dopant_would_reach": {"slope_over_the_undoped_band's": 1.0, "at_each_pair_of_k_points": [1.0, 1.01], "with_only_the_seven_nearest_put_down_to_the_array": 1.0, "with_the_array's_own_slowing": 1.0, "weight_kept_percent": 97, "on_the_dopant_percent": 1.5, "mostly_in_its_shell": "s", "on_the_replaced_atom_when_undoped_percent": 0.4}, "scattering_potential_for_electrons_eV_ang3": 59.0, "impurity_bands_in_the_gap": [{"mean_eV": 0.41, "range_eV": [0.33, 0.51], "filled_percent": 100, "on_the_dopant_percent": 24, "on_its_neighbours_percent": 17, "can_hold_electrons": 4}], "dopant's_own_levels": [{"shell": "p", "lies": "in the valence band", "mean_eV": -0.19, "range_eV": [-0.22, -0.17], "filled_percent": 100, "on_the_dopant_percent": 31}], "energies_looked_at_eV": [-1.3, 5.7]}, "r²SCAN, a meta-GGA": {"k_mesh": "6×6×6, through Γ", "spin": "It was run without spin.", "outcome": "It gives no free carriers.", "undoped_gap_eV": 1.72, "conduction_edge": {"shift_eV": -0.014, "weight_kept_percent": 99, "on_the_dopant_percent": 1.3, "split_between": [{"shift_eV": -0.105, "weight_percent": 33}, {"shift_eV": 0.031, "weight_percent": 66}]}, "valence_edge": {"note": "It isn't well defined, since the dopant spreads its weight over levels that lie well apart.", "split_between": [{"shift_eV": -0.166, "weight_percent": 66}, {"shift_eV": 0.482, "weight_percent": 31}]}, "gap_between_the_cell's_filled_and_empty_bands_at_the_k_points_run_eV": 1.134, "conduction_band_at_the_level_that_one_electron_for_each_dopant_would_reach": {"slope_over_the_undoped_band's": 1.0, "at_each_pair_of_k_points": [1.0, 1.0], "with_only_the_seven_nearest_put_down_to_the_array": 1.0, "with_the_array's_own_slowing": 1.0, "weight_kept_percent": 96, "on_the_dopant_percent": 1.4, "mostly_in_its_shell": "s", "on_the_replaced_atom_when_undoped_percent": 0.4}, "scattering_potential_for_electrons_eV_ang3": 60.0, "impurity_bands_in_the_gap": [{"mean_eV": 0.34, "range_eV": [0.17, 0.48], "filled_percent": 100, "on_the_dopant_percent": 23, "on_its_neighbours_percent": 16, "can_hold_electrons": 4}], "energies_looked_at_eV": [-1.3, 5.2]}, "TASK, a meta-GGA made for band gaps": {"k_mesh": "6×6×6, through Γ", "spin": "It was run without spin.", "outcome": "It gives no free carriers.", "undoped_gap_eV": 1.99, "conduction_edge": {"shift_eV": -0.016, "weight_kept_percent": 99, "on_the_dopant_percent": 1.3, "split_between": [{"shift_eV": -0.12, "weight_percent": 33}, {"shift_eV": 0.036, "weight_percent": 66}]}, "valence_edge": {"note": "It isn't well defined, since the dopant spreads its weight over levels that lie well apart.", "split_between": [{"shift_eV": -0.172, "weight_percent": 66}, {"shift_eV": 0.516, "weight_percent": 31}]}, "gap_between_the_cell's_filled_and_empty_bands_at_the_k_points_run_eV": 1.352, "conduction_band_at_the_level_that_one_electron_for_each_dopant_would_reach": {"slope_over_the_undoped_band's": 1.0, "at_each_pair_of_k_points": [1.0, 1.0], "with_only_the_seven_nearest_put_down_to_the_array": 1.0, "with_the_array's_own_slowing": 1.0, "weight_kept_percent": 96, "on_the_dopant_percent": 1.5, "mostly_in_its_shell": "s", "on_the_replaced_atom_when_undoped_percent": 0.4}, "scattering_potential_for_electrons_eV_ang3": 69.0, "impurity_bands_in_the_gap": [{"mean_eV": 0.37, "range_eV": [0.19, 0.52], "filled_percent": 100, "on_the_dopant_percent": 24, "on_its_neighbours_percent": 16, "can_hold_electrons": 4}], "energies_looked_at_eV": [-1.3, 5.5]}, "LAK, a meta-GGA made for gaps and bonding": {"k_mesh": "6×6×6, through Γ", "spin": "It was run without spin.", "outcome": "It gives no free carriers.", "undoped_gap_eV": 2.134, "conduction_edge": {"shift_eV": -0.024, "weight_kept_percent": 99, "on_the_dopant_percent": 1.3, "split_between": [{"shift_eV": -0.131, "weight_percent": 33}, {"shift_eV": 0.029, "weight_percent": 66}]}, "valence_edge": {"note": "It isn't well defined, since the dopant spreads its weight over levels that lie well apart.", "split_between": [{"shift_eV": -0.164, "weight_percent": 68}, {"shift_eV": 0.515, "weight_percent": 30}]}, "gap_between_the_cell's_filled_and_empty_bands_at_the_k_points_run_eV": 1.488, "conduction_band_at_the_level_that_one_electron_for_each_dopant_would_reach": {"slope_over_the_undoped_band's": 1.0, "at_each_pair_of_k_points": [1.0, 1.01], "with_only_the_seven_nearest_put_down_to_the_array": 1.0, "with_the_array's_own_slowing": 1.01, "weight_kept_percent": 95, "on_the_dopant_percent": 1.5, "mostly_in_its_shell": "s", "on_the_replaced_atom_when_undoped_percent": 0.4}, "scattering_potential_for_electrons_eV_ang3": 71.0, "impurity_bands_in_the_gap": [{"mean_eV": 0.06, "range_eV": [-0.16, 0.51], "filled_percent": 100, "on_the_dopant_percent": 25, "on_its_neighbours_percent": 19, "can_hold_electrons": 2}, {"mean_eV": 0.38, "range_eV": [0.21, 0.51], "filled_percent": 100, "on_the_dopant_percent": 24, "on_its_neighbours_percent": 17, "can_hold_electrons": 4}], "energies_looked_at_eV": [-1.3, 5.6]}, "agreement": "The methods agree on the number of free carriers."}, "run_times": ["PBEsol relaxation of a doped cell in VASP, 6 runs (64 atoms): 110 to 310 s each on 8 vCPUs (AMD EPYC).", "r²SCAN relaxation of a doped cell in VASP (64 atoms): 493 s on 8 vCPUs (AMD EPYC).", "r²SCAN relaxation of a doped cell in VASP, 2 runs (64 to 128 atoms): 1,110 to 1,271 s each on 16 vCPUs (AMD EPYC).", "r²SCAN stress of the doped cell in VASP (128 atoms): 1,143 s on 32 vCPUs (Intel Xeon).", "r²SCAN stress of the undoped cell in VASP (128 atoms): 2,043 s on 32 vCPUs (AMD EPYC).", "r²SCAN bands of the doped cell in VASP (128 atoms): 1,351 s on 32 vCPUs (Intel Xeon).", "r²SCAN bands of the undoped cell in VASP (128 atoms): 994 s on 32 vCPUs (Intel Xeon).", "TASK bands of the doped cell in VASP (128 atoms): 962 s on 32 vCPUs (AMD EPYC).", "TASK bands of the undoped cell in VASP (128 atoms): 1,494 s on 32 vCPUs (AMD EPYC).", "LAK bands of the doped cell in VASP (128 atoms): 1,038 s on 32 vCPUs (AMD EPYC).", "LAK bands of the undoped cell in VASP (128 atoms): 1,757 s on 32 vCPUs (AMD EPYC).", "HSE06 bands of the doped cell in VASP (128 atoms): 10,507 s on 32 vCPUs (Intel Xeon).", "HSE06 bands of the undoped cell in VASP (128 atoms): 10,121 s on 32 vCPUs (AMD EPYC)."]}